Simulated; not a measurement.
{"material": "amorphous SiO₂/largely crystalline HfO₂ with an oxide layer of 75% C and 25% Ag", "family": "dipole layers between amorphous silica and largely crystalline hafnia", "design": {"dopant": "C", "codopant": "Ag", "share": 25}, "added_cations_1e14_per_cm2": {"Ag": 1.81, "C": 5.44}, "method": "Learned potentials made this structure. NEP89 quenched the two films, and PET-MAD relaxed them, and then, with every mass set to 25 u, melted the middle of the stack at 5000 K, held it at 3200 K for 4.5 ps, cooled it to 1400 K in 9 ps and then to 100 K, and relaxed it. r²SCAN at 500 eV (PAW, Γ point, dipole correction) then relaxed it for up to 12 steps, towards 0.12 eV/Å. Atoms tagged 0 stayed where the potentials put them, and those tagged 2 moved as one body. The undoped stacks' and crystalline oxides' values were calculated beforehand in the DFT code, with the same PAW files. A threshold shift is the vacuum step of a blank, which is the same stack with a layer of HfO₂, less this stack's. In trials with C alone, no chain of bonds joined the silica to the hafnia in 12 of 16 cells. The shift of such a cell is that of two separate faces with the oxide between them, and not of a bonded gate stack. About half of the carbon was free CO₂.", "check_against_measurements": "This method missed its check: for six elements, differences between mean shifts were 0.32 V off, where 0.25 was allowed and predicting no change gives 0.44. That supports a large change's direction, and not its size. The other quantities are unchecked. No measured shift was compared for Ag. No measured shift was compared for C.", "limits": "There is no silicon channel, gate metal or fixed charge, and the layer was put at the interface by hand. The potentials have no explicit long-range electrostatics. PET-MAD's energies favour large dipoles more than r²SCAN's do, so it probably exaggerates differences between layers. The slab's free faces can set its gap. The melt's height is fixed by an assumed volume for each oxide, which the added thickness mostly repeats.", "note": "This is one small glass. Its step scatters from glass to glass by 0.6 to 1.2 V, depending on the layer, so only the mean of many is a prediction. A state's shares are as the DFT code divides it among the atoms, and another division would give other shares.", "zero_of_the_shifts": "The blank only adds HfO₂ to HfO₂, which should shift nothing, yet its vacuum step lies 0.26 ± 0.05 V from that of the stack with no layer, for an unknown cause. So the zero of these shifts is unsure by about that much, and those from the blank were mostly more negative than the measured ones.", "threshold_shift_of_all_cells_V": {"mean": -0.97, "standard_error": 0.121, "cells": 117, "mean_from_the_stack_with_no_layer": -0.696}, "left_out_of_the_mean_because": "the gap was under 0.2 eV", "r2SCAN": {"vacuum_step_hafnia_less_silica_eV": 0.729, "slab_gap_eV": 0.015, "highest_filled_state_shares": {"Si": 0.0, "O": 0.51, "Hf": 0.04, "C": 0.0, "Ag": 0.45}, "lowest_empty_state_shares": {"Si": 0.04, "O": 0.45, "Hf": 0.0, "C": 0.51, "Ag": 0.0}, "threshold_shift_V": -2.202, "largest_force_left_eV_per_angstrom": 0.629, "dopants": {"Ag": {"effective_coordination_number": 4.01, "oxygen_bond_angstrom": 2.349, "share_of_its_oxygens_on_Si": 0.0, "share_of_its_oxygens_on_Hf": 0.78}, "C": {"effective_coordination_number": 2.14, "oxygen_bond_angstrom": 1.188, "share_of_its_oxygens_on_Si": 0.08, "share_of_its_oxygens_on_Hf": 0.23}}, "Si_O_Si_bridges": 47, "oxygens_on_one_Si": 2, "O_O_bonds": 0}, "structure_from_the_learned_potentials": {"cell_angstrom": [10.5, 10.5, 30.0], "elements": "Si Si O O O O O Si O O Si O O O Si O O O Si O O Si Si O O O O Si O O O O Si O Si O Si O Si O O O O O Si O Si Si Si O O Si Si O O O O O O Si O O O O O Si O Si Si O Si O O O O Hf O Hf Hf Hf O O O O O O Hf Hf Hf O O O Hf Hf Hf O O O O O Hf O O O O Hf Hf O O Hf O Hf O O O Hf Hf O O O Hf Hf O O Hf O Hf Hf O Hf O Hf O O O O O O O O O O O O C O O C O O O C Ag O O O C C O Ag O O C O O", "tags": "000111010100000011001001000110110001111011011111100000000101101100010110222122122112112112122112112122221111222212121212121111222122111111112222111111111111111111111", "positions_angstrom": [[7.484, 8.54, 6.286], [7.099, 0.85, 6.275], [1.597, 6.34, 5.944], [5.874, 0.399, 12.131], [5.45, 4.906, 12.166], [8.471, 9.875, 11.645], [4.735, 9.194, 8.953], [1.605, 7.776, 11.167], [6.748, 2.186, 5.408], [0.27, 0.582, 11.097], [2.865, 2.581, 6.411], [6.34, 3.605, 7.519], [8.898, 7.745, 6.333], [1.711, 3.65, 5.974], [1.023, 4.974, 6.586], [5.766, 0.5, 7.175], [1.856, 5.509, 14.812], [8.138, 4.703, 12.034], [5.43, 6.338, 6.05], [4.28, 2.982, 5.771], [6.553, 2.694, 11.202], [6.027, 9.98, 8.425], [9.657, 0.68, 8.105], [10.034, 2.974, 11.478], [5.428, 6.012, 7.665], [2.886, 7.628, 7.901], [1.308, 4.886, 8.188], [4.021, 4.144, 11.884], [1.637, 6.441, 10.266], [9.919, 5.189, 6.394], [6.772, 0.084, 9.739], [0.164, 5.262, 12.723], [6.574, 5.019, 8.302], [10.076, 2.051, 8.899], [5.82, 3.424, 5.978], [1.834, 2.441, 10.287], [6.973, 10.146, 11.239], [4.257, 2.606, 12.466], [1.647, 5.736, 13.273], [6.456, 7.503, 5.62], [3.875, 3.984, 10.254], [9.918, 5.129, 10.137], [7.07, 8.876, 7.834], [2.967, 5.892, 17.308], [6.738, 4.314, 11.341], [6.604, 4.95, 9.884], [9.717, 4.555, 11.633], [5.227, 1.781, 11.462], [9.871, 9.81, 10.74], [3.097, 2.569, 8.011], [2.08, 8.963, 5.815], [1.762, 10.338, 6.645], [2.645, 7.499, 6.296], [8.332, 1.097, 7.295], [2.472, 10.2, 8.089], [7.482, 9.965, 5.475], [10.321, 6.966, 8.344], [2.654, 8.759, 10.383], [4.007, 6.961, 5.607], [0.562, 5.845, 9.248], [4.347, 1.464, 10.124], [2.395, 1.121, 5.89], [9.459, 9.966, 9.185], [4.778, 7.636, 13.039], [0.201, 0.15, 6.975], [9.241, 6.435, 7.223], [7.943, 5.784, 7.915], [0.29, 2.052, 10.395], [3.154, 8.936, 8.823], [0.12, 8.454, 11.128], [3.269, 2.613, 9.589], [5.884, 4.93, 5.322], [5.614, 4.228, 22.661], [5.616, 7.729, 22.655], [8.142, 0.735, 22.856], [0.116, 7.758, 20.619], [8.139, 7.733, 22.852], [4.358, 0.728, 24.239], [5.413, 0.72, 20.451], [9.607, 4.231, 24.251], [2.888, 7.725, 22.846], [1.418, 0.651, 19.036], [1.503, 5.955, 20.993], [0.367, 0.741, 22.657], [4.23, 2.688, 20.314], [4.267, 5.796, 20.38], [4.359, 4.226, 24.244], [8.066, 2.454, 19.466], [2.792, 9.505, 19.458], [5.648, 2.48, 24.618], [8.163, 5.232, 16.944], [0.363, 4.229, 22.668], [9.608, 7.732, 24.24], [1.862, 4.515, 16.634], [0.169, 4.209, 20.504], [3.208, 2.474, 24.673], [1.522, 9.507, 21.065], [9.481, 2.443, 20.963], [0.399, 9.483, 24.602], [10.295, 4.713, 16.468], [1.776, 9.479, 23.134], [0.366, 7.727, 22.657], [2.892, 0.732, 22.848], [3.209, 9.476, 24.66], [9.46, 6.108, 20.506], [10.483, 0.664, 20.49], [5.482, 4.248, 20.61], [1.266, 2.667, 14.806], [8.458, 5.987, 24.672], [9.611, 0.732, 24.242], [5.618, 0.739, 22.659], [1.772, 2.479, 23.147], [6.738, 2.448, 21.07], [5.647, 9.48, 24.606], [6.664, 9.538, 20.973], [7.024, 5.981, 23.144], [2.627, 2.289, 19.115], [8.139, 4.232, 22.864], [0.611, 9.013, 15.106], [3.209, 5.981, 24.67], [5.552, 7.813, 20.45], [7.026, 9.483, 23.143], [1.51, 2.54, 20.899], [4.006, 7.89, 19.038], [7.978, 5.838, 19.095], [6.682, 4.182, 19.014], [4.356, 7.726, 24.234], [1.771, 5.976, 23.146], [8.46, 9.482, 24.67], [2.695, 6.269, 19.221], [0.398, 5.983, 24.618], [7.024, 2.482, 23.149], [6.773, 5.966, 21.001], [6.814, 6.207, 14.61], [9.189, 0.914, 18.918], [6.939, 7.571, 18.968], [9.758, 6.408, 17.845], [1.425, 7.87, 19.083], [9.518, 9.356, 20.531], [9.675, 1.857, 14.221], [8.46, 2.481, 24.678], [5.647, 5.98, 24.611], [0.4, 2.478, 24.621], [2.888, 4.228, 22.861], [6.408, 5.188, 14.984], [4.218, 9.533, 20.868], [9.254, 4.044, 19.067], [0.21, 2.27, 14.515], [1.58, 4.298, 18.9], [2.337, 9.373, 16.613], [4.859, 0.794, 15.163], [1.463, 9.179, 15.87], [5.206, 2.346, 17.383], [3.918, 0.627, 18.926], [3.244, 10.416, 13.749], [6.32, 8.422, 11.492], [5.536, 8.024, 12.291], [9.416, 5.46, 17.044], [1.908, 7.279, 12.68], [7.901, 9.593, 18.825], [2.758, 4.825, 12.502], [2.928, 2.9, 17.173], [4.038, 0.367, 14.467], [5.954, 4.165, 15.297], [6.52, 1.185, 18.815]]}, "structure_after_r2SCAN": {"cell_angstrom": [10.5, 10.5, 30.0], "elements": "Si Si O O O O O Si O O Si O O O Si O O O Si O O Si Si O O O O Si O O O O Si O Si O Si O Si O O O O O Si O Si Si Si O O Si Si O O O O O O Si O O O O O Si O Si Si O Si O O O O Hf O Hf Hf Hf O O O O O O Hf Hf Hf O O O Hf Hf Hf O O O O O Hf O O O O Hf Hf O O Hf O Hf O O O Hf Hf O O O Hf Hf O O Hf O Hf Hf O Hf O Hf O O O O O O O O O O O O C O O C O O O C Ag O O O C C O Ag O O C O O", "tags": "000111010100000011001001000110110001111011011111100000000101101100010110222122122112112112122112112122221111222212121212121111222122111111112222111111111111111111111", "positions_angstrom": [[7.484, 8.54, 6.286], [7.099, 0.85, 6.275], [1.597, 6.34, 5.944], [5.809, 0.433, 12.133], [5.398, 4.96, 12.16], [8.39, 9.887, 11.596], [4.735, 9.194, 8.953], [1.552, 7.833, 11.123], [6.748, 2.186, 5.408], [0.194, 0.585, 11.089], [2.865, 2.581, 6.411], [6.34, 3.605, 7.519], [8.898, 7.745, 6.333], [1.711, 3.65, 5.974], [1.023, 4.974, 6.586], [5.766, 0.5, 7.175], [1.575, 5.899, 14.803], [8.105, 4.752, 12.01], [5.43, 6.338, 6.05], [4.28, 2.982, 5.771], [6.516, 2.74, 11.256], [6.027, 9.98, 8.425], [9.657, 0.68, 8.105], [9.984, 2.987, 11.483], [5.428, 6.012, 7.665], [2.886, 7.628, 7.901], [1.308, 4.886, 8.188], [3.954, 4.211, 11.935], [1.608, 6.474, 10.25], [9.919, 5.189, 6.394], [6.722, 0.095, 9.745], [0.132, 5.315, 12.651], [6.574, 5.019, 8.302], [10.076, 2.051, 8.899], [5.82, 3.424, 5.978], [1.79, 2.441, 10.28], [6.845, 10.065, 11.256], [4.208, 2.669, 12.48], [1.562, 5.872, 13.245], [6.456, 7.503, 5.62], [3.748, 4.054, 10.298], [9.896, 5.107, 10.098], [7.07, 8.876, 7.834], [2.257, 7.563, 17.269], [6.686, 4.355, 11.363], [6.569, 4.925, 9.87], [9.672, 4.57, 11.612], [5.197, 1.816, 11.508], [9.777, 9.821, 10.735], [3.097, 2.569, 8.011], [2.08, 8.963, 5.815], [1.762, 10.338, 6.645], [2.645, 7.499, 6.296], [8.332, 1.097, 7.295], [2.472, 10.2, 8.089], [7.482, 9.965, 5.475], [10.321, 6.966, 8.344], [2.6, 8.806, 10.346], [4.007, 6.961, 5.607], [0.551, 5.838, 9.253], [4.324, 1.545, 10.143], [2.395, 1.121, 5.89], [9.436, 9.961, 9.152], [4.564, 8.069, 12.862], [0.201, 0.15, 6.975], [9.241, 6.435, 7.223], [7.943, 5.784, 7.915], [0.25, 2.054, 10.418], [3.154, 8.936, 8.823], [0.058, 8.47, 11.074], [3.23, 2.658, 9.612], [5.884, 4.93, 5.322], [4.993, 5.923, 22.717], [4.995, 9.424, 22.71], [7.52, 2.43, 22.911], [-0.483, 9.42, 20.672], [7.518, 9.428, 22.908], [3.736, 2.423, 24.294], [4.816, 2.39, 20.541], [8.986, 5.926, 24.306], [2.266, 9.42, 22.901], [0.82, 2.335, 19.118], [0.893, 7.653, 21.008], [-0.254, 2.436, 22.713], [3.644, 4.345, 20.441], [3.63, 7.391, 20.339], [3.738, 5.921, 24.3], [7.462, 4.154, 19.509], [2.2, 11.176, 19.534], [5.026, 4.175, 24.674], [7.614, 7.037, 16.994], [-0.258, 5.924, 22.723], [8.986, 9.427, 24.295], [1.252, 6.039, 16.785], [-0.444, 5.902, 20.567], [2.587, 4.169, 24.729], [0.895, 11.19, 21.117], [8.874, 4.124, 20.975], [-0.222, 11.178, 24.657], [9.782, 6.688, 16.455], [1.155, 11.174, 23.19], [-0.256, 9.422, 22.712], [2.27, 2.427, 22.904], [2.588, 11.171, 24.715], [8.833, 7.783, 20.604], [9.892, 2.339, 20.56], [4.883, 5.92, 20.672], [-0.224, 3.508, 15.99], [7.837, 7.682, 24.728], [8.99, 2.428, 24.298], [4.997, 2.434, 22.715], [1.151, 4.174, 23.203], [6.152, 4.132, 21.112], [5.026, 11.175, 24.662], [6.069, 11.226, 21.018], [6.402, 7.676, 23.199], [2.055, 3.948, 19.259], [7.518, 5.927, 22.92], [0.014, 10.532, 15.858], [2.588, 7.676, 24.726], [4.957, 9.516, 20.515], [6.405, 11.178, 23.198], [0.889, 4.227, 20.982], [3.412, 9.552, 19.099], [7.358, 7.536, 19.189], [6.091, 5.862, 19.067], [3.735, 9.421, 24.289], [1.15, 7.671, 23.202], [7.839, 11.177, 24.726], [2.083, 7.95, 19.22], [-0.223, 7.678, 24.674], [6.402, 4.178, 23.205], [6.135, 7.666, 21.037], [6.912, 6.984, 14.224], [8.605, 2.602, 18.922], [6.363, 9.3, 19.034], [9.126, 8.226, 17.983], [0.829, 9.562, 19.129], [8.917, 11.034, 20.536], [8.101, 3.037, 15.338], [7.839, 4.176, 24.733], [5.026, 7.675, 24.666], [-0.222, 4.173, 24.676], [2.267, 5.923, 22.917], [6.42, 6.117, 14.814], [3.616, 11.194, 20.944], [8.661, 5.757, 19.096], [-1.318, 3.269, 15.678], [0.968, 5.938, 18.97], [1.928, 11.132, 17.032], [4.803, 1.599, 15.63], [0.956, 10.815, 16.46], [4.634, 3.853, 17.388], [3.334, 2.299, 19.034], [3.218, 10.968, 14.368], [6.279, 8.446, 11.36], [5.299, 7.932, 11.976], [8.86, 7.325, 17.098], [1.843, 7.372, 12.625], [7.39, 11.283, 18.846], [2.733, 4.898, 12.649], [2.425, 4.515, 17.344], [4.007, 1.032, 15.003], [5.896, 5.221, 15.333], [5.955, 2.812, 18.891]]}, "run_times": ["melt and quench of 2 cells with the learned potential PET-MAD, 64 runs (165 atoms): 2,186 to 5,695 s each on 4 vCPUs (AMD EPYC, Intel Xeon).", "r²SCAN relaxation, 126 runs (165 atoms): 220 to 1,682 s each on 16 vCPUs (AMD EPYC, Intel Xeon).", "HSE06 single point, 4 runs (165 atoms): 579 to 944 s each on 16 vCPUs (AMD EPYC, Intel Xeon)."]}